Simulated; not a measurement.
{"formula": "BaSrAuO3", "space_group": "C2/m", "property": "a calculation that gave no result", "of": {"calculation": "an absorption spectrum", "settings": {"gap": "HSE06", "wavelength": 589, "thickness": 500}}, "method": {"name": "an absorption spectrum, for the crystal as relaxed in r²SCAN", "program": "dft"}, "notes": ["The remaining notes are on the crystal's structure and ground state.", "The ground state leaves out spin–orbit coupling, which may narrow its gap.", "r²SCAN can choose the wrong magnetic order, or give one to a crystal that really has none."], "caution": "The crystal's structure or ground state is in some doubt; see the notes after the results.", "structure": {"cell": {"a": 13.445, "b": 4.377, "c": 7.283, "beta": 105.53}, "sites": [["Ba", "4i", 0.1453, 0, 0.0747], ["Sr", "4i", 0.1467, 0, 0.5709], ["Au", "4i", 0.4982, 0, 0.7342], ["O", "4i", 0.0005, 0, 0.2682], ["O", "4i", 0.3375, 0, 0.6582], ["O", "4i", 0.3421, 0, 0.1844]], "relaxed_in": "r²SCAN", "starting_structure": "a calculated one from the Alexandria database"}, "ground_state": {"method": "r²SCAN", "program": "dft", "energy_above_hull_meV_per_atom": 78, "magnetic_order": "antiferromagnetic", "kind_of_order_is_decided_in_this_method": false}, "notes_on_the_results": {"notes": ["It was stopped before it finished.", "The remaining notes are on the crystal's structure and ground state.", "The magnetic order is undecided, since the lowest states are too close to rank with confidence.", "In r²SCAN, a gap as narrow as this crystal's is often half the real one, or less."]}, "run_times": {"this_calculation": ["r²SCAN single point with independent-particle optics, unfinished (24 atoms, 256 k-points, 123 empty bands, spin-polarised): 5.0 h on 16 vCPUs (AMD EPYC)."]}}